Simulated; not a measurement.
{"formula": "PbGaF5", "space_group": "C2/c", "property": "spin–orbit splittings at the band edges", "method": {"name": "r²SCAN with spin–orbit coupling", "program": "dft", "known_error": "In our tests on 11 semiconductors with no atom heavier than tellurium, r²SCAN's split-off energies were typically 5% under the measured ones (in Carrier and Wei, arXiv:cond-mat/0403409), while its gaps are usually too narrow, and its spin splittings have had only one test against measurement (Sakano et al., arXiv:1205.3005)."}, "notes": ["The bands, and so the gap, were made self-consistent with spin–orbit coupling, with no atom moved.", "The crystal has an inversion, which with time reversal keeps every level twofold, so no band's spins are split.", "Coordinates of k are in the reciprocal axes of the conventional cell.", "The remaining notes are on the crystal's structure and ground state.", "Without spin–orbit coupling, the gap in r²SCAN of a halide of Tl or Pb is typically about 10% too narrow.", "With spin–orbit coupling a gap in r²SCAN is usually too narrow, so it needn't be nearer the real one than the gap without."], "caution": "The crystal's structure or ground state is in some doubt; see the notes after the results.", "values": {"r²SCAN_gap_without_the_coupling_eV": 5.33, "r²SCAN_gap_with_the_coupling_eV": 4.97, "valence_top_at": "near k = (0.56, 0, −0.22)", "conduction_bottom_at": "zone-boundary point k = (0.5, 0.5, 0)", "valence_spin_splitting_meV": 0, "valence_spin_splitting_coefficient_α_eV_Å": 0, "conduction_spin_splitting_meV": 0, "conduction_spin_splitting_coefficient_α_eV_Å": 0}, "structure": {"cell": {"a": 8.624, "b": 6.768, "c": 7.726, "beta": 109.41}, "sites": [["Pb", "4e", 0, 0.4661, 0.25], ["Ga", "4a", 0, 0, 0], ["F", "4e", 0, 0.0567, 0.25], ["F", "8f", -0.0427, 0.2737, 0.9457], ["F", "8f", 0.2216, -0.0515, 0.5766]], "relaxed_in": "r²SCAN", "starting_structure": "a calculated one from the Alexandria database"}, "ground_state": {"method": "r²SCAN", "program": "dft", "energy_above_hull_meV_per_atom": 37, "magnetic_order": "none"}, "notes_on_the_results": {"notes": ["Without the coupling, neither edge is a threefold level that lies clear of the other bands, so no split-off energy is given.", "The remaining notes are on the crystal's structure and ground state.", "The crystal's relaxation moved far from the starting structure.", "The crystal lies 37 meV per atom above another structure of this formula, one built by analogy with a form of BaGaF₅, in space group P2_12_12_1."]}, "run_times": {"this_property": ["r²SCAN+SOC single point with band energies (14 atoms, 48 k-points, with a search for the band edges over many further k-points): 15 s on 16 vCPUs (Intel Xeon)."]}}